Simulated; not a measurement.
{"formula": "Mg14CrSn", "space_group": "Amm2", "property": "Bader charges", "method": {"name": "r²SCAN, with Bader's analysis of the density", "program": "our DFT code", "known_error": "In our tests on over 100 crystals, our DFT code's and VASP's mean charges of an element differed by 0.01 e in the median, and by about 0.3 e at most, in perchlorates, where our DFT code's match a calculation with all the electrons."}, "notes": ["A Bader charge is not an oxidation state: in a salt it's usually smaller, and in an alloy it also counts how the atoms share the space.", "Our own script averages the atoms' charges, and gives any maximum of the density on a bond between two like atoms of a non-metal or metalloid to those atoms.", "Electrons between the atoms, as in an electride, count as an atom's unless the density has a maximum there.", "The values leave out spin–orbit coupling.", "The remaining notes are on the crystal's structure and ground state.", "r²SCAN puts the magnetic metals Cr, Fe and Co too low in energy beside many of their compounds, so one that has been made can seem unstable, most of all where that element is among its competing phases.", "r²SCAN can give a metal moments that are too large, or that the real one lacks, and can choose the wrong order."], "caution": "Some of these results are doubtful; see the notes after them.", "values": {"mean_charges_e": {"Mg": null, "Cr": -2.98, "Sn": -2.69}, "mean_basin_volumes_Å3": {"Mg": 14.3, "Cr": 49.5, "Sn": 48.9}, "electrons_outside_the_atoms_per_formula_unit": null}, "structure": {"cell": {"a": 10.23, "b": 6.3, "c": 10.929}, "sites": [["Mg", "2a", 0, 0, 0], ["Mg", "2a", 0, 0, 0.4999], ["Mg", "4c", 0.2492, 0, 0.6676], ["Mg", "4c", 0.2525, 0, 0.1647], ["Mg", "4d", 0, 0.2496, 0.2511], ["Mg", "4e", 0.5, 0.2488, 0.2483], ["Mg", "8f", 0.2553, 0.2461, 0.9175], ["Cr", "2b", 0.5, 0, 0.0007], ["Sn", "2b", 0.5, 0, 0.5011]], "relaxed_in": "r²SCAN", "starting_structure": "a calculated one from the Alexandria database"}, "ground_state": {"method": "r²SCAN", "program": "our DFT code", "energy_above_hull_meV_per_atom": 61, "magnetic_order": "antiferromagnetic"}, "notes_on_the_results": {"notes": ["The density has maxima away from the nuclei, whose 5.34 electrons per formula unit belong to no atom.", "Some are so faint that a small change of the density could remove them. Mg has +0.79 e with them and about +0.40 without, so its charge is not settled.", "The basins leave out 15% of the cell, where the density is under 0.001 electrons per bohr³ or belongs to no atom."]}, "run_times": {"this_property": ["Our DFT code, r²SCAN single point with Bader charges (32 atoms, 324 k-points, spin-polarised): 7.3 min on 16 vCPUs (Intel Xeon)."]}}